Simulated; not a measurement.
{"formula": "YTa2CrC4", "space_group": "Cmcm", "property": "Bader charges", "method": {"name": "r²SCAN, with Bader's analysis of the density", "program": "our DFT code", "known_error": "In our tests on over 100 crystals, our DFT code's and VASP's mean charges of an element differed by 0.01 e in the median, and by about 0.3 e at most, in perchlorates, where our DFT code's match a calculation with all the electrons."}, "notes": ["Sites are numbered by element in the order of the structure's list, and are given only where an element's atoms differ by 0.05 e or more.", "A Bader charge is not an oxidation state: in a salt it's usually smaller, and in an alloy it also counts how the atoms share the space.", "Our own script averages the atoms' charges, and gives any maximum of the density on a bond between two like atoms of a non-metal or metalloid to those atoms.", "Electrons between the atoms, as in an electride, count as an atom's unless the density has a maximum there.", "The values leave out spin–orbit coupling.", "The remaining notes are on the crystal's structure and ground state.", "r²SCAN puts the magnetic metals Cr, Fe and Co too low in energy beside many of their compounds, so one that has been made can seem unstable, most of all where that element is among its competing phases.", "r²SCAN can give a metal moments that are too large, or that the real one lacks, and can choose the wrong order."], "values": {"mean_charges_e": {"Y": 1.87, "Ta": 2.0, "Cr": 1.17, "C": -1.76}, "charges_of_unlike_sites_e": {"C1": -1.84, "C2": -1.69, "C3": -1.76}, "mean_basin_volumes_Å3": {"Y": 13.3, "Ta": 11.4, "Cr": 8.2, "C": 13.2}}, "structure": {"cell": {"a": 3.202, "b": 11.041, "c": 10.956}, "sites": [["Y", "4c", 0, 0.1025, 0.25], ["Ta", "8f", 0, 0.37, 0.0417], ["Cr", "4c", 0, 0.8353, 0.25], ["C", "4a", 0, 0, 0], ["C", "4c", 0, 0.4295, 0.25], ["C", "8f", 0, 0.2639, 0.6159]], "relaxed_in": "r²SCAN", "starting_structure": "a calculated one from the Alexandria database"}, "ground_state": {"method": "r²SCAN", "program": "our DFT code", "energy_above_hull_meV_per_atom": 51, "magnetic_order": "antiferromagnetic"}, "run_times": {"this_property": ["Our DFT code, r²SCAN single point with Bader charges (16 atoms, 450 k-points, spin-polarised): 55 s on 16 vCPUs (AMD EPYC)."]}}